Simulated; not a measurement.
{"formula": "CdScF5", "space_group": "C2/c", "property": "refractive index and optical absorption", "method": {"name": "r²SCAN by independent particles, moved to HSE06's gap, without excitons, local fields, phonons or spin–orbit coupling", "program": "dft", "known_error": "In our tests on 54 crystals with direct gaps over 1.2 eV, it missed the refractive index measured below the gap by 3% on average, while Abbe numbers were about a quarter too high, and absorption near the edge was often only half the measured."}, "notes": ["The onsets rest on HSE06's gap, which is too narrow in such halides, and leave out excitons, which lower a real edge and so take back part of that error. In our tests on five, that gap lay from 1.5 eV under the measured edge of absorption to 0.3 above it.", "The remaining notes are on the crystal's structure and ground state.", "The gap of a halide in r²SCAN is typically 25 to 35% too narrow, by our tests."], "values": {"refractive_index_at_long_wavelengths": 1.48, "electronic_permittivity": 2.2, "refractive_index_at_589_nm": 1.49, "refractive_index_at_589_nm_by_polarisation": {"along c": 1.47, "along b": 1.5, "perpendicular to the bc plane": 1.51}, "birefringence_at_long_wavelengths": 0.038, "birefringence_at_589_nm": 0.04, "abbe_number": 72, "onset_of_direct_absorption_at_1_per_μm_eV": 7.85, "onset_above_band_gap_eV": 0.63, "onset_of_direct_absorption_at_10_per_μm_eV": 8.31, "direct_absorption_at_589_nm_per_μm": 0, "efficiency_of_an_ideal_solar_cell_0.5_μm_thick_by_direct_absorption_percent": 0.0}, "structure": {"cell": {"a": 9.083, "b": 6.592, "c": 7.808, "beta": 115.33}, "sites": [["Cd", "4e", 0, 0.4611, 0.25], ["Sc", "4a", 0, 0, 0], ["F", "4e", 0, 0.0892, 0.25], ["F", "8f", 0.0206, 0.3009, 0.9701], ["F", "8f", 0.2393, 0.0365, 0.6269]], "relaxed_in": "r²SCAN", "starting_structure": "a calculated one from the Alexandria database"}, "ground_state": {"method": "r²SCAN", "program": "dft", "energy_above_hull_meV_per_atom": 49, "magnetic_order": "none"}, "notes_on_the_results": {"notes": ["Every transition is moved up by 1.43 eV, which makes the least direct gap 7.22 eV, as in HSE06. That is also its band gap.", "The transition across r²SCAN's least direct gap, at Γ, is forbidden or nearly so: its Kane energy 2|p|²/m is under 0.01 eV. The first transition at that point whose mean Kane energy is 1 eV or more lies 0.62 eV higher.", "Direct absorption that is under 1 per μm, but can still matter in a thick piece, begins at the least direct gap of 7.22 eV.", "Some polarisation reaches 1 per μm at 7.82 eV, and at 7.91 eV all of them do, a spread of 0.09 eV. The first polarisation lies along b and the last at 21° from c, 90° apart.", "Up to 14 eV, the mean ε₂, smoothed by 0.1 eV, has peaks of 2.7 at 9.5 eV, 2.8 at 11.3 eV and 1.7 at 12.9 eV."]}, "run_times": {"this_property": ["HSE06 single point with band energies (14 atoms, 30 k-points, bands at 4 k-points): 14 s on 16 vCPUs (Intel Xeon).", "r²SCAN single point with independent-particle optics (14 atoms, 75 k-points, 124 bands, k·p interpolation between the k-points): 92 s on 4 vCPUs (Intel Xeon).", "r²SCAN single point with independent-particle optics (14 atoms, 75 k-points, 1 k-point for the optics, 41 empty bands): 23 s on 4 vCPUs (Intel Xeon).", "Together these used 11 vCPU-minutes."]}}